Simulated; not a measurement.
{"material": "amorphous Ba₂Ta₂O₇ on GaN", "family": "amorphous insulators on GaN and silicon carbide", "design": {"channel": "GaN", "host": "Ba", "guest": "Ta", "share": 0.5, "nitrogen": 0}, "what": "one periodic stack of amorphous Ba₂Ta₂O₇ and GaN(0001), with two interfaces", "formula": "Ba18Ga120Ta18H18N120O72", "method": "Quenched from the melt with the learned potential PET-MAD, and partly relaxed in r²SCAN with the channel's inner planes held. The barriers use this stack's line-up, HSE06 edges for the channel, and dielectric-dependent PBE0 edges for the vibrating glass. The channel is two mirrored halves, whose backs are capped with hydrogen and face each other across a gap.", "check_against_measurements": {"summary": "Barriers for holes were compared with 18 photoemission values from three groups, mostly of simple oxides on GaN. A change of insulator within one group's values was 0.63 eV off, against 1.03 eV for predicting no change, but among the metal oxides alone it was hardly better than predicting no change. Barriers for electrons failed the same check (1.6 eV off, no better than no change), and oxynitrides, the interface's own dipole and the other properties are unchecked.", "properties": {"barrier for holes": {"bar": "missed, with an error in a change of 0.63 eV, where 0.5 was allowed and predicting no change gives 1.03", "least_change_taken_as_resolved": "0.65 eV"}}, "failed": {"barrier for electrons": "an error in a change of 1.63 eV, against a bar of 0.50 and 1.60 for predicting no change"}}, "known_limit": "Against 12 measured cases on GaN and SiC, ten of this method's conduction edges were within about 0.8 eV, as often high as low. MgO's was about 3 eV too low, and that of an oxide of Al and Ti 1.5 eV too high. So a change in the barrier for electrons between insulators was no better than predicting none.", "caveats": ["By our own rule, a cell is partly crystallised if its cations' strongest Bragg peak is over half a perfect crystal's. Glassy ones have 0.15 to 0.4 of it, and some lie between.", "The hybrid's gaps of these glasses can miss those of real films by about 2 eV either way. Silica's is 9.9 eV against a measured 8.9 (Afanas'ev and Stesmans, 2000), and MgO's barriers on GaN are 2.3 eV for holes and 0.1 for electrons, against a measured 1.2 and 2.8 (Supardan and colleagues, 2019)."], "against_photoemission": "This very pair wasn't compared. In the check's Ta₂O₅ on GaN, the insulator's conduction edge over the channel's valence edge is 0.78 eV above one group's measured value, and the barrier for holes is 0.44 eV above one group's measured value. This design may miss by another amount.", "quench_ps": 14.4, "partly_crystallised": false, "strongest_bragg_peak_of_the_cations": 0.215, "barriers_ev": {"electrons": 1.512, "holes": 1.551}, "r2scan_gap_at_one_k_point_ev": 2.381, "largest_force_left_ev_angstrom": 0.223, "structure_from_learned_potential": {"lattice_angstrom": [[9.567, 5.524, 0.0], [-9.567, 5.524, 0.0], [0.0, 0.0, 48.723]], "sites_fractional": [["Ga", 0.9964, 0.4989, 0.575], ["Ga", 0.1641, 0.8305, 0.5755], ["Ga", 0.0015, 0.9978, 0.576], ["Ga", 0.1616, 0.3276, 0.5765], ["Ga", 0.3338, 0.6683, 0.5751], ["Ga", 0.3312, 0.1639, 0.5749], ["Ga", 0.4949, 0.4987, 0.5753], ["Ga", 0.6655, 0.8326, 0.5748], ["Ga", 0.4984, 0.9999, 0.5743], ["Ga", 0.6647, 0.3379, 0.5764], ["Ga", 0.8298, 0.6666, 0.5759], ["Ga", 0.8324, 0.1626, 0.5764], ["N", 0.1649, 0.6651, 0.5626], ["N", 0.3303, 0.996, 0.5621], ["N", 0.1657, 0.1655, 0.5622], ["N", 0.3271, 0.4967, 0.5632], ["N", 0.5001, 0.8341, 0.5613], ["N", 0.4967, 0.3318, 0.5626], ["N", 0.6633, 0.6647, 0.5624], ["N", 0.8344, 0.998, 0.5626], ["N", 0.6678, 0.1703, 0.5639], ["N", 0.8308, 0.5005, 0.5623], ["N", 0.9977, 0.8308, 0.5625], ["N", 0.9969, 0.3318, 0.5631], ["Ga", 0.1666, 0.6668, 0.5225], ["Ga", 0.3327, 0.9992, 0.5223], ["Ga", 0.1664, 0.1666, 0.5225], ["Ga", 0.3322, 0.4992, 0.5229], ["Ga", 0.5001, 0.8334, 0.522], ["Ga", 0.4997, 0.333, 0.5226], ["Ga", 0.6665, 0.6665, 0.5225], ["Ga", 0.8338, 0.9998, 0.5227], ["Ga", 0.6675, 0.1678, 0.5231], ["Ga", 0.8329, 0.5001, 0.5225], ["Ga", 0.9996, 0.8331, 0.5226], ["Ga", 0.9998, 0.3331, 0.5229], ["N", 0.0, 0.5, 0.5094], ["N", 0.1667, 0.8333, 0.5094], ["N", 0.0, 0.0, 0.5094], ["N", 0.1667, 0.3333, 0.5094], ["N", 0.3333, 0.6667, 0.5094], ["N", 0.3333, 0.1667, 0.5094], ["N", 0.5, 0.5, 0.5094], ["N", 0.6667, 0.8333, 0.5094], ["N", 0.5, 0.0, 0.5094], ["N", 0.6667, 0.3333, 0.5094], ["N", 0.8333, 0.6667, 0.5094], ["N", 0.8333, 0.1667, 0.5094], ["Ga", 0.0, 0.5, 0.4692], ["Ga", 0.1667, 0.8333, 0.4692], ["Ga", 0.0, 0.0, 0.4692], ["Ga", 0.1667, 0.3333, 0.4692], ["Ga", 0.3333, 0.6667, 0.4692], ["Ga", 0.3333, 0.1667, 0.4692], ["Ga", 0.5, 0.5, 0.4692], ["Ga", 0.6667, 0.8333, 0.4692], ["Ga", 0.5, 0.0, 0.4692], ["Ga", 0.6667, 0.3333, 0.4692], ["Ga", 0.8333, 0.6667, 0.4692], ["Ga", 0.8333, 0.1667, 0.4692], ["N", 0.1667, 0.6667, 0.4561], ["N", 0.3333, 1.0, 0.4561], ["N", 0.1667, 0.1667, 0.4561], ["N", 0.3333, 0.5, 0.4561], ["N", 0.5, 0.8333, 0.4561], ["N", 0.5, 0.3333, 0.4561], ["N", 0.6667, 0.6667, 0.4561], ["N", 0.8333, 1.0, 0.4561], ["N", 0.6667, 0.1667, 0.4561], ["N", 0.8333, 0.5, 0.4561], ["N", 0.0, 0.8333, 0.4561], ["N", 1.0, 0.3333, 0.4561], ["Ga", 0.1667, 0.6667, 0.4159], ["Ga", 0.3333, 1.0, 0.4159], ["Ga", 0.1667, 0.1667, 0.4159], ["Ga", 0.3333, 0.5, 0.4159], ["Ga", 0.5, 0.8333, 0.4159], ["Ga", 0.5, 0.3333, 0.4159], ["Ga", 0.6667, 0.6667, 0.4159], ["Ga", 0.8333, 1.0, 0.4159], ["Ga", 0.6667, 0.1667, 0.4159], ["Ga", 0.8333, 0.5, 0.4159], ["Ga", 0.0, 0.8333, 0.4159], ["Ga", 1.0, 0.3333, 0.4159], ["N", 0.0, 0.5, 0.4028], ["N", 0.1667, 0.8333, 0.4028], ["N", 0.0, 0.0, 0.4028], ["N", 0.1667, 0.3333, 0.4028], ["N", 0.3333, 0.6667, 0.4028], ["N", 0.3333, 0.1667, 0.4028], ["N", 0.5, 0.5, 0.4028], ["N", 0.6667, 0.8333, 0.4028], ["N", 0.5, 0.0, 0.4028], ["N", 0.6667, 0.3333, 0.4028], ["N", 0.8333, 0.6667, 0.4028], ["N", 0.8333, 0.1667, 0.4028], ["Ga", 0.0, 0.5, 0.3626], ["Ga", 0.1667, 0.8333, 0.3626], ["Ga", 0.0, 0.0, 0.3626], ["Ga", 0.1667, 0.3333, 0.3626], ["Ga", 0.3333, 0.6667, 0.3626], ["Ga", 0.3333, 0.1667, 0.3626], ["Ga", 0.5, 0.5, 0.3626], ["Ga", 0.6667, 0.8333, 0.3626], ["Ga", 0.5, 0.0, 0.3626], ["Ga", 0.6667, 0.3333, 0.3626], ["Ga", 0.8333, 0.6667, 0.3626], ["Ga", 0.8333, 0.1667, 0.3626], ["N", 0.1667, 0.6667, 0.3495], ["N", 0.3333, 1.0, 0.3495], ["N", 0.1667, 0.1667, 0.3495], ["N", 0.3333, 0.5, 0.3495], ["N", 0.5, 0.8333, 0.3495], ["N", 0.5, 0.3333, 0.3495], ["N", 0.6667, 0.6667, 0.3495], ["N", 0.8333, 1.0, 0.3495], ["N", 0.6667, 0.1667, 0.3495], ["N", 0.8333, 0.5, 0.3495], ["N", 0.0, 0.8333, 0.3495], ["N", 1.0, 0.3333, 0.3495], ["H", 0.3333, 1.0, 0.3286], ["H", 0.1667, 0.1667, 0.3286], ["H", 0.3333, 0.5, 0.3286], ["H", 0.5, 0.8333, 0.3286], ["H", 0.6667, 0.6667, 0.3286], ["H", 0.6667, 0.1667, 0.3286], ["H", 0.8333, 0.5, 0.3286], ["H", 0.0, 0.8333, 0.3286], ["H", 1.0, 0.3333, 0.3286], ["Ga", 0.019, 0.5001, 0.0034], ["Ga", 0.1653, 0.8325, 0.9968], ["Ga", 0.9943, 0.9977, 0.9989], ["Ga", 0.169, 0.3536, 0.0032], ["Ga", 0.3176, 0.6524, 0.0028], ["Ga", 0.3381, 0.1749, 0.9966], ["Ga", 0.5011, 0.5011, 0.0031], ["Ga", 0.6619, 0.8295, 0.0001], ["Ga", 0.4972, 0.9992, 0.9961], ["Ga", 0.6681, 0.3353, 0.9985], ["Ga", 0.8364, 0.6676, 0.0026], ["Ga", 0.8356, 0.1703, 0.9979], ["N", 0.1671, 0.6752, 0.0155], ["N", 0.331, 0.0038, 0.0106], ["N", 0.1651, 0.1738, 0.0092], ["N", 0.3391, 0.5025, 0.0169], ["N", 0.4917, 0.827, 0.0112], ["N", 0.5028, 0.3334, 0.0135], ["N", 0.6685, 0.6672, 0.0144], ["N", 0.8291, 0.9992, 0.0123], ["N", 0.6657, 0.1666, 0.0113], ["N", 0.8425, 0.499, 0.0115], ["N", 0.0035, 0.8383, 0.0131], ["N", 0.9951, 0.328, 0.0162], ["Ga", 0.1669, 0.6689, 0.0546], ["Ga", 0.3332, 0.0003, 0.0514], ["Ga", 0.1671, 0.1671, 0.0521], ["Ga", 0.3344, 0.5006, 0.0556], ["Ga", 0.4991, 0.8334, 0.0524], ["Ga", 0.5001, 0.3321, 0.0532], ["Ga", 0.6667, 0.6673, 0.054], ["Ga", 0.8331, 0.0005, 0.0526], ["Ga", 0.6664, 0.1664, 0.0519], ["Ga", 0.8338, 0.4988, 0.053], ["Ga", 0.002, 0.8348, 0.053], ["Ga", 0.9983, 0.3317, 0.055], ["N", 0.0, 0.5, 0.0664], ["N", 0.1667, 0.8333, 0.0664], ["N", 0.0, 0.0, 0.0664], ["N", 0.1667, 0.3333, 0.0664], ["N", 0.3333, 0.6667, 0.0664], ["N", 0.3333, 0.1667, 0.0664], ["N", 0.5, 0.5, 0.0664], ["N", 0.6667, 0.8333, 0.0664], ["N", 0.5, 0.0, 0.0664], ["N", 0.6667, 0.3333, 0.0664], ["N", 0.8333, 0.6667, 0.0664], ["N", 0.8333, 0.1667, 0.0664], ["Ga", 0.0, 0.5, 0.1066], ["Ga", 0.1667, 0.8333, 0.1066], ["Ga", 0.0, 0.0, 0.1066], ["Ga", 0.1667, 0.3333, 0.1066], ["Ga", 0.3333, 0.6667, 0.1066], ["Ga", 0.3333, 0.1667, 0.1066], ["Ga", 0.5, 0.5, 0.1066], ["Ga", 0.6667, 0.8333, 0.1066], ["Ga", 0.5, 0.0, 0.1066], ["Ga", 0.6667, 0.3333, 0.1066], ["Ga", 0.8333, 0.6667, 0.1066], ["Ga", 0.8333, 0.1667, 0.1066], ["N", 0.1667, 0.6667, 0.1197], ["N", 0.3333, 1.0, 0.1197], ["N", 0.1667, 0.1667, 0.1197], ["N", 0.3333, 0.5, 0.1197], ["N", 0.5, 0.8333, 0.1197], ["N", 0.5, 0.3333, 0.1197], ["N", 0.6667, 0.6667, 0.1197], ["N", 0.8333, 1.0, 0.1197], ["N", 0.6667, 0.1667, 0.1197], ["N", 0.8333, 0.5, 0.1197], ["N", 0.0, 0.8333, 0.1197], ["N", 1.0, 0.3333, 0.1197], ["Ga", 0.1667, 0.6667, 0.1599], ["Ga", 0.3333, 1.0, 0.1599], ["Ga", 0.1667, 0.1667, 0.1599], ["Ga", 0.3333, 0.5, 0.1599], ["Ga", 0.5, 0.8333, 0.1599], ["Ga", 0.5, 0.3333, 0.1599], ["Ga", 0.6667, 0.6667, 0.1599], ["Ga", 0.8333, 1.0, 0.1599], ["Ga", 0.6667, 0.1667, 0.1599], ["Ga", 0.8333, 0.5, 0.1599], ["Ga", 0.0, 0.8333, 0.1599], ["Ga", 1.0, 0.3333, 0.1599], ["N", 0.0, 0.5, 0.1731], ["N", 0.1667, 0.8333, 0.1731], ["N", 0.0, 0.0, 0.1731], ["N", 0.1667, 0.3333, 0.1731], ["N", 0.3333, 0.6667, 0.1731], ["N", 0.3333, 0.1667, 0.1731], ["N", 0.5, 0.5, 0.1731], ["N", 0.6667, 0.8333, 0.1731], ["N", 0.5, 0.0, 0.1731], ["N", 0.6667, 0.3333, 0.1731], ["N", 0.8333, 0.6667, 0.1731], ["N", 0.8333, 0.1667, 0.1731], ["Ga", 0.0, 0.5, 0.2132], ["Ga", 0.1667, 0.8333, 0.2132], ["Ga", 0.0, 0.0, 0.2132], ["Ga", 0.1667, 0.3333, 0.2132], ["Ga", 0.3333, 0.6667, 0.2132], ["Ga", 0.3333, 0.1667, 0.2132], ["Ga", 0.5, 0.5, 0.2132], ["Ga", 0.6667, 0.8333, 0.2132], ["Ga", 0.5, 0.0, 0.2132], ["Ga", 0.6667, 0.3333, 0.2132], ["Ga", 0.8333, 0.6667, 0.2132], ["Ga", 0.8333, 0.1667, 0.2132], ["N", 0.1667, 0.6667, 0.2264], ["N", 0.3333, 1.0, 0.2264], ["N", 0.1667, 0.1667, 0.2264], ["N", 0.3333, 0.5, 0.2264], ["N", 0.5, 0.8333, 0.2264], ["N", 0.5, 0.3333, 0.2264], ["N", 0.6667, 0.6667, 0.2264], ["N", 0.8333, 1.0, 0.2264], ["N", 0.6667, 0.1667, 0.2264], ["N", 0.8333, 0.5, 0.2264], ["N", 0.0, 0.8333, 0.2264], ["N", 1.0, 0.3333, 0.2264], ["H", 0.3333, 1.0, 0.2473], ["H", 0.1667, 0.1667, 0.2473], ["H", 0.3333, 0.5, 0.2473], ["H", 0.5, 0.8333, 0.2473], ["H", 0.6667, 0.6667, 0.2473], ["H", 0.6667, 0.1667, 0.2473], ["H", 0.8333, 0.5, 0.2473], ["H", 0.0, 0.8333, 0.2473], ["H", 1.0, 0.3333, 0.2473], ["O", 0.2769, 0.8621, 0.7133], ["O", 0.6948, 0.5088, 0.8746], ["O", 0.0757, 0.6178, 0.6637], ["Ta", 0.9902, 0.6556, 0.6356], ["O", 0.0366, 0.1777, 0.7261], ["O", 0.8226, 0.6588, 0.6141], ["O", 0.9032, 0.5682, 0.8017], ["O", 0.1503, 0.7884, 0.9606], ["O", 0.8594, 0.966, 0.6585], ["O", 0.2025, 0.3907, 0.7667], ["Ta", 0.6333, 0.2993, 0.8719], ["Ba", 0.358, 0.1895, 0.6991], ["O", 0.5166, 0.8484, 0.714], ["O", 0.6374, 0.668, 0.6563], ["Ta", 0.5405, 0.8364, 0.8676], ["O", 0.7188, 0.9282, 0.7645], ["Ba", 0.7108, 0.2317, 0.6506], ["Ba", 0.2107, 0.4985, 0.6494], ["O", 0.3184, 0.127, 0.6117], ["O", 0.1175, 0.8867, 0.8138], ["O", 0.1369, 0.8205, 0.6142], ["O", 0.023, 0.0031, 0.6137], ["Ba", 0.4209, 0.8813, 0.7584], ["O", 0.3523, 0.3912, 0.9167], ["Ta", 0.1934, 0.0068, 0.6376], ["Ta", 0.6283, 0.4975, 0.6364], ["O", 0.4873, 0.8631, 0.9021], ["O", 0.2314, 0.3453, 0.8625], ["O", 0.9633, 0.1993, 0.8943], ["Ta", 0.5172, 0.3918, 0.9412], ["O", 0.1735, 0.5008, 0.9767], ["O", 0.2056, 0.1093, 0.8917], ["Ba", 0.0127, 0.6636, 0.7113], ["O", 0.7545, 0.8599, 0.9089], ["O", 0.0354, 0.7825, 0.7586], ["Ta", 0.349, 0.3411, 0.768], ["O", 0.6994, 0.9738, 0.8495], ["O", 0.5866, 0.7503, 0.8106], ["Ta", 0.3339, 0.2904, 0.8832], ["O", 0.4366, 0.4175, 0.8002], ["Ba", 0.9499, 0.5629, 0.9375], ["O", 0.8195, 0.5831, 0.6606], ["Ta", 0.6937, 0.9402, 0.8024], ["O", 0.829, 0.6743, 0.9652], ["Ta", 0.9952, 0.3695, 0.881], ["O", 0.5481, 0.6684, 0.8733], ["Ba", 0.977, 0.0353, 0.8568], ["O", 0.5425, 0.1041, 0.6991], ["O", 0.2189, 0.6977, 0.7896], ["Ta", 0.4264, 0.9134, 0.6889], ["O", 0.6859, 0.3135, 0.8354], ["O", 0.3194, 0.9909, 0.6617], ["Ba", 0.3174, 0.9829, 0.9274], ["O", 0.827, 0.7732, 0.856], ["O", 0.6607, 0.3692, 0.6141], ["Ta", 0.1097, 0.3666, 0.7314], ["O", 0.1568, 0.1318, 0.6577], ["O", 0.4541, 0.2826, 0.8556], ["O", 0.5032, 0.9935, 0.6122], ["O", 0.2386, 0.4696, 0.705], ["Ba", 0.998, 0.994, 0.7666], ["Ba", 0.3967, 0.0349, 0.8307], ["Ba", 0.7801, 0.0407, 0.7061], ["O", 0.5143, 0.2915, 0.9077], ["O", 0.0248, 0.4006, 0.8434], ["O", 0.277, 0.1522, 0.7661], ["O", 0.99, 0.5167, 0.6128], ["O", 0.4582, 0.4118, 0.7373], ["O", 0.9721, 0.4119, 0.7335], ["O", 0.8146, 0.7869, 0.7027], ["Ba", 0.409, 0.6445, 0.9321], ["O", 0.6569, 0.3731, 0.9609], ["Ba", 0.8567, 0.312, 0.8028], ["O", 0.5333, 0.3784, 0.6647], ["Ba", 0.3008, 0.5497, 0.8247], ["O", 0.6311, 0.5806, 0.9248], ["O", 0.5914, 0.0353, 0.7988], ["Ba", 0.6819, 0.5644, 0.8217], ["O", 0.8853, 0.2116, 0.9623], ["Ta", 0.7346, 0.6861, 0.8877], ["O", 0.1199, 0.5049, 0.9043], ["O", 0.1305, 0.295, 0.614], ["Ba", 0.7012, 0.0845, 0.9251], ["Ba", 0.1058, 0.2309, 0.9399], ["O", 0.458, 0.4882, 0.9666], ["O", 0.9668, 0.2479, 0.6642], ["Ta", 0.5112, 0.8499, 0.6309], ["Ta", 0.8294, 0.7879, 0.6656], ["O", 0.891, 0.0567, 0.8079], ["O", 0.8199, 0.3542, 0.8907], ["O", 0.6485, 0.8318, 0.6124], ["O", 0.0222, 0.835, 0.6578], ["O", 0.3885, 0.7544, 0.6637], ["O", 0.9672, 0.9689, 0.9595], ["O", 0.5017, 0.9962, 0.9594], ["O", 0.8968, 0.7413, 0.9123], ["O", 0.3579, 0.2096, 0.9587], ["Ta", 0.8164, 0.8079, 0.9431], ["Ta", 0.9893, 0.1453, 0.6365], ["O", 0.6084, 0.9761, 0.6612], ["O", 0.6672, 0.8144, 0.962], ["O", 0.5491, 0.108, 0.8763], ["O", 0.3511, 0.6925, 0.6122], ["Ta", 0.0685, 0.7296, 0.7926], ["Ba", 0.5146, 0.6204, 0.7042], ["O", 0.8447, 0.1435, 0.614], ["O", 0.3893, 0.7973, 0.8461], ["O", 0.4931, 0.4953, 0.6131]]}, "structure_after_r2scan": {"lattice_angstrom": [[9.567, 5.524, 0.0], [-9.567, 5.524, 0.0], [0.0, 0.0, 48.723]], "sites_fractional": [["Ga", 0.9983, 0.4983, 0.5747], ["Ga", 0.1662, 0.83, 0.5753], ["Ga", 0.0034, 0.9971, 0.576], ["Ga", 0.1634, 0.327, 0.5765], ["Ga", 0.3356, 0.6679, 0.575], ["Ga", 0.3331, 0.1635, 0.5747], ["Ga", 0.497, 0.4977, 0.5757], ["Ga", 0.6674, 0.8317, 0.5749], ["Ga", 0.5003, 0.9995, 0.5742], ["Ga", 0.6672, 0.3374, 0.576], ["Ga", 0.8323, 0.6661, 0.5761], ["Ga", 0.8347, 0.1619, 0.5765], ["N", 0.167, 0.6648, 0.5625], ["N", 0.3322, 0.9956, 0.562], ["N", 0.1674, 0.1651, 0.5622], ["N", 0.3296, 0.4962, 0.5634], ["N", 0.5022, 0.8339, 0.5613], ["N", 0.4987, 0.3315, 0.5626], ["N", 0.6651, 0.6638, 0.5627], ["N", 0.8361, 0.9974, 0.5627], ["N", 0.67, 0.1696, 0.5638], ["N", 0.833, 0.5006, 0.5621], ["N", 0.9996, 0.8302, 0.5625], ["N", 0.9988, 0.331, 0.5631], ["Ga", 0.1669, 0.6668, 0.5225], ["Ga", 0.3329, 0.9991, 0.5222], ["Ga", 0.1666, 0.1666, 0.5225], ["Ga", 0.3325, 0.4991, 0.523], ["Ga", 0.5004, 0.8334, 0.522], ["Ga", 0.5, 0.3332, 0.5226], ["Ga", 0.6667, 0.6663, 0.5227], ["Ga", 0.834, 0.9997, 0.5227], ["Ga", 0.6678, 0.1677, 0.5231], ["Ga", 0.8332, 0.5004, 0.5225], ["Ga", 0.9997, 0.833, 0.5226], ["Ga", 1.0, 0.3329, 0.5229], ["N", 0.0, 0.5, 0.5094], ["N", 0.1667, 0.8333, 0.5094], ["N", 0.0, 0.0, 0.5094], ["N", 0.1667, 0.3333, 0.5094], ["N", 0.3333, 0.6667, 0.5094], ["N", 0.3333, 0.1667, 0.5094], ["N", 0.5, 0.5, 0.5094], ["N", 0.6667, 0.8333, 0.5094], ["N", 0.5, 0.0, 0.5094], ["N", 0.6667, 0.3333, 0.5094], ["N", 0.8333, 0.6667, 0.5094], ["N", 0.8333, 0.1667, 0.5094], ["Ga", 0.0, 0.5, 0.4692], ["Ga", 0.1667, 0.8333, 0.4692], ["Ga", 0.0, 0.0, 0.4692], ["Ga", 0.1667, 0.3333, 0.4692], ["Ga", 0.3333, 0.6667, 0.4692], ["Ga", 0.3333, 0.1667, 0.4692], ["Ga", 0.5, 0.5, 0.4692], ["Ga", 0.6667, 0.8333, 0.4692], ["Ga", 0.5, 0.0, 0.4692], ["Ga", 0.6667, 0.3333, 0.4692], ["Ga", 0.8333, 0.6667, 0.4692], ["Ga", 0.8333, 0.1667, 0.4692], ["N", 0.1667, 0.6667, 0.4561], ["N", 0.3333, 1.0, 0.4561], ["N", 0.1667, 0.1667, 0.4561], ["N", 0.3333, 0.5, 0.4561], ["N", 0.5, 0.8333, 0.4561], ["N", 0.5, 0.3333, 0.4561], ["N", 0.6667, 0.6667, 0.4561], ["N", 0.8333, 1.0, 0.4561], ["N", 0.6667, 0.1667, 0.4561], ["N", 0.8333, 0.5, 0.4561], ["N", 0.0, 0.8333, 0.4561], ["N", 1.0, 0.3333, 0.4561], ["Ga", 0.1667, 0.6667, 0.4159], ["Ga", 0.3333, 1.0, 0.4159], ["Ga", 0.1667, 0.1667, 0.4159], ["Ga", 0.3333, 0.5, 0.4159], ["Ga", 0.5, 0.8333, 0.4159], ["Ga", 0.5, 0.3333, 0.4159], ["Ga", 0.6667, 0.6667, 0.4159], ["Ga", 0.8333, 1.0, 0.4159], ["Ga", 0.6667, 0.1667, 0.4159], ["Ga", 0.8333, 0.5, 0.4159], ["Ga", 0.0, 0.8333, 0.4159], ["Ga", 1.0, 0.3333, 0.4159], ["N", 0.0, 0.5, 0.4028], ["N", 0.1667, 0.8333, 0.4028], ["N", 0.0, 0.0, 0.4028], ["N", 0.1667, 0.3333, 0.4028], ["N", 0.3333, 0.6667, 0.4028], ["N", 0.3333, 0.1667, 0.4028], ["N", 0.5, 0.5, 0.4028], ["N", 0.6667, 0.8333, 0.4028], ["N", 0.5, 0.0, 0.4028], ["N", 0.6667, 0.3333, 0.4028], ["N", 0.8333, 0.6667, 0.4028], ["N", 0.8333, 0.1667, 0.4028], ["Ga", 0.0, 0.5, 0.3626], ["Ga", 0.1667, 0.8333, 0.3626], ["Ga", 0.0, 0.0, 0.3626], ["Ga", 0.1667, 0.3333, 0.3626], ["Ga", 0.3333, 0.6667, 0.3626], ["Ga", 0.3333, 0.1667, 0.3626], ["Ga", 0.5, 0.5, 0.3626], ["Ga", 0.6667, 0.8333, 0.3626], ["Ga", 0.5, 0.0, 0.3626], ["Ga", 0.6667, 0.3333, 0.3626], ["Ga", 0.8333, 0.6667, 0.3626], ["Ga", 0.8333, 0.1667, 0.3626], ["N", 0.1667, 0.6667, 0.3495], ["N", 0.3333, 1.0, 0.3495], ["N", 0.1667, 0.1667, 0.3495], ["N", 0.3333, 0.5, 0.3495], ["N", 0.5, 0.8333, 0.3495], ["N", 0.5, 0.3333, 0.3495], ["N", 0.6667, 0.6667, 0.3495], ["N", 0.8333, 1.0, 0.3495], ["N", 0.6667, 0.1667, 0.3495], ["N", 0.8333, 0.5, 0.3495], ["N", 0.0, 0.8333, 0.3495], ["N", 1.0, 0.3333, 0.3495], ["H", 0.3333, 1.0, 0.3286], ["H", 0.1667, 0.1667, 0.3286], ["H", 0.3333, 0.5, 0.3286], ["H", 0.5, 0.8333, 0.3286], ["H", 0.6667, 0.6667, 0.3286], ["H", 0.6667, 0.1667, 0.3286], ["H", 0.8333, 0.5, 0.3286], ["H", 0.0, 0.8333, 0.3286], ["H", 1.0, 0.3333, 0.3286], ["Ga", 0.0185, 0.5009, 0.0033], ["Ga", 0.1644, 0.8322, 0.9974], ["Ga", 0.9937, 0.9983, 0.9985], ["Ga", 0.1692, 0.3547, 0.0028], ["Ga", 0.3175, 0.6528, 0.0023], ["Ga", 0.3377, 0.1751, 0.997], ["Ga", 0.4999, 0.5013, 0.003], ["Ga", 0.6617, 0.8301, 0.9999], ["Ga", 0.4968, 0.0003, 0.9972], ["Ga", 0.6677, 0.3363, 0.9986], ["Ga", 0.8354, 0.6694, 0.0022], ["Ga", 0.8374, 0.1725, 0.9988], ["N", 0.1673, 0.6749, 0.0156], ["N", 0.3301, 0.0043, 0.0112], ["N", 0.1646, 0.1742, 0.0091], ["N", 0.339, 0.5032, 0.017], ["N", 0.4919, 0.8275, 0.0114], ["N", 0.5026, 0.3341, 0.0136], ["N", 0.6676, 0.6677, 0.0143], ["N", 0.8292, 0.9997, 0.0123], ["N", 0.6666, 0.1686, 0.0117], ["N", 0.8421, 0.5008, 0.0114], ["N", 0.0024, 0.8392, 0.013], ["N", 0.9969, 0.3304, 0.0164], ["Ga", 0.167, 0.6688, 0.0546], ["Ga", 0.3328, 0.0005, 0.0516], ["Ga", 0.1667, 0.1673, 0.0519], ["Ga", 0.3343, 0.5007, 0.0554], ["Ga", 0.4989, 0.833, 0.0523], ["Ga", 0.5, 0.3323, 0.0532], ["Ga", 0.6666, 0.6673, 0.0538], ["Ga", 0.833, 0.0003, 0.0526], ["Ga", 0.6666, 0.1669, 0.052], ["Ga", 0.834, 0.4992, 0.0528], ["Ga", 0.0018, 0.8349, 0.0529], ["Ga", 0.9988, 0.3321, 0.0551], ["N", 0.0, 0.5, 0.0664], ["N", 0.1667, 0.8333, 0.0664], ["N", 0.0, 0.0, 0.0664], ["N", 0.1667, 0.3333, 0.0664], ["N", 0.3333, 0.6667, 0.0664], ["N", 0.3333, 0.1667, 0.0664], ["N", 0.5, 0.5, 0.0664], ["N", 0.6667, 0.8333, 0.0664], ["N", 0.5, 0.0, 0.0664], ["N", 0.6667, 0.3333, 0.0664], ["N", 0.8333, 0.6667, 0.0664], ["N", 0.8333, 0.1667, 0.0664], ["Ga", 0.0, 0.5, 0.1066], ["Ga", 0.1667, 0.8333, 0.1066], ["Ga", 0.0, 0.0, 0.1066], ["Ga", 0.1667, 0.3333, 0.1066], ["Ga", 0.3333, 0.6667, 0.1066], ["Ga", 0.3333, 0.1667, 0.1066], ["Ga", 0.5, 0.5, 0.1066], ["Ga", 0.6667, 0.8333, 0.1066], ["Ga", 0.5, 0.0, 0.1066], ["Ga", 0.6667, 0.3333, 0.1066], ["Ga", 0.8333, 0.6667, 0.1066], ["Ga", 0.8333, 0.1667, 0.1066], ["N", 0.1667, 0.6667, 0.1197], ["N", 0.3333, 1.0, 0.1197], ["N", 0.1667, 0.1667, 0.1197], ["N", 0.3333, 0.5, 0.1197], ["N", 0.5, 0.8333, 0.1197], ["N", 0.5, 0.3333, 0.1197], ["N", 0.6667, 0.6667, 0.1197], ["N", 0.8333, 1.0, 0.1197], ["N", 0.6667, 0.1667, 0.1197], ["N", 0.8333, 0.5, 0.1197], ["N", 0.0, 0.8333, 0.1197], ["N", 1.0, 0.3333, 0.1197], ["Ga", 0.1667, 0.6667, 0.1599], ["Ga", 0.3333, 1.0, 0.1599], ["Ga", 0.1667, 0.1667, 0.1599], ["Ga", 0.3333, 0.5, 0.1599], ["Ga", 0.5, 0.8333, 0.1599], ["Ga", 0.5, 0.3333, 0.1599], ["Ga", 0.6667, 0.6667, 0.1599], ["Ga", 0.8333, 1.0, 0.1599], ["Ga", 0.6667, 0.1667, 0.1599], ["Ga", 0.8333, 0.5, 0.1599], ["Ga", 0.0, 0.8333, 0.1599], ["Ga", 1.0, 0.3333, 0.1599], ["N", 0.0, 0.5, 0.1731], ["N", 0.1667, 0.8333, 0.1731], ["N", 0.0, 0.0, 0.1731], ["N", 0.1667, 0.3333, 0.1731], ["N", 0.3333, 0.6667, 0.1731], ["N", 0.3333, 0.1667, 0.1731], ["N", 0.5, 0.5, 0.1731], ["N", 0.6667, 0.8333, 0.1731], ["N", 0.5, 0.0, 0.1731], ["N", 0.6667, 0.3333, 0.1731], ["N", 0.8333, 0.6667, 0.1731], ["N", 0.8333, 0.1667, 0.1731], ["Ga", 0.0, 0.5, 0.2132], ["Ga", 0.1667, 0.8333, 0.2132], ["Ga", 0.0, 0.0, 0.2132], ["Ga", 0.1667, 0.3333, 0.2132], ["Ga", 0.3333, 0.6667, 0.2132], ["Ga", 0.3333, 0.1667, 0.2132], ["Ga", 0.5, 0.5, 0.2132], ["Ga", 0.6667, 0.8333, 0.2132], ["Ga", 0.5, 0.0, 0.2132], ["Ga", 0.6667, 0.3333, 0.2132], ["Ga", 0.8333, 0.6667, 0.2132], ["Ga", 0.8333, 0.1667, 0.2132], ["N", 0.1667, 0.6667, 0.2264], ["N", 0.3333, 1.0, 0.2264], ["N", 0.1667, 0.1667, 0.2264], ["N", 0.3333, 0.5, 0.2264], ["N", 0.5, 0.8333, 0.2264], ["N", 0.5, 0.3333, 0.2264], ["N", 0.6667, 0.6667, 0.2264], ["N", 0.8333, 1.0, 0.2264], ["N", 0.6667, 0.1667, 0.2264], ["N", 0.8333, 0.5, 0.2264], ["N", 0.0, 0.8333, 0.2264], ["N", 1.0, 0.3333, 0.2264], ["H", 0.3333, 1.0, 0.2473], ["H", 0.1667, 0.1667, 0.2473], ["H", 0.3333, 0.5, 0.2473], ["H", 0.5, 0.8333, 0.2473], ["H", 0.6667, 0.6667, 0.2473], ["H", 0.6667, 0.1667, 0.2473], ["H", 0.8333, 0.5, 0.2473], ["H", 0.0, 0.8333, 0.2473], ["H", 1.0, 0.3333, 0.2473], ["O", 0.2826, 0.8579, 0.7125], ["O", 0.6478, 0.4951, 0.8721], ["O", 0.0882, 0.6159, 0.663], ["Ta", 0.9996, 0.6537, 0.6357], ["O", 0.0522, 0.163, 0.7259], ["O", 0.8282, 0.6582, 0.6144], ["O", 0.9364, 0.5621, 0.8013], ["O", 0.147, 0.7873, 0.9614], ["O", 0.8655, 0.964, 0.6583], ["O", 0.2291, 0.3756, 0.7649], ["Ta", 0.6325, 0.2916, 0.8713], ["Ba", 0.3691, 0.1949, 0.6979], ["O", 0.5227, 0.8423, 0.7136], ["O", 0.6457, 0.6635, 0.6575], ["Ta", 0.5496, 0.8845, 0.8693], ["O", 0.7413, 0.943, 0.763], ["Ba", 0.7136, 0.229, 0.6505], ["Ba", 0.2262, 0.4951, 0.6503], ["O", 0.3237, 0.1282, 0.6115], ["O", 0.1149, 0.8816, 0.812], ["O", 0.1436, 0.8206, 0.614], ["O", 0.027, 0.0015, 0.6136], ["Ba", 0.4494, 0.9166, 0.7563], ["O", 0.3555, 0.3865, 0.9163], ["Ta", 0.2008, 0.0063, 0.6374], ["Ta", 0.6379, 0.4971, 0.6361], ["O", 0.4745, 0.8761, 0.9047], ["O", 0.2683, 0.3504, 0.8595], ["O", 0.961, 0.2094, 0.8947], ["Ta", 0.5144, 0.3896, 0.9413], ["O", 0.1755, 0.5019, 0.9765], ["O", 0.1923, 0.1122, 0.8949], ["Ba", 0.0226, 0.6574, 0.7108], ["O", 0.7511, 0.8662, 0.9089], ["O", 0.0428, 0.7757, 0.7577], ["Ta", 0.3804, 0.3351, 0.7702], ["O", 0.7128, 0.9718, 0.8466], ["O", 0.6063, 0.7494, 0.8065], ["Ta", 0.3406, 0.2791, 0.8838], ["O", 0.4646, 0.4211, 0.8019], ["Ba", 0.9431, 0.5659, 0.9378], ["O", 0.8309, 0.5819, 0.6607], ["Ta", 0.7109, 0.942, 0.8016], ["O", 0.8262, 0.6781, 0.965], ["Ta", 0.9946, 0.3812, 0.8826], ["O", 0.5487, 0.7043, 0.8744], ["Ba", 0.9718, 0.0308, 0.8592], ["O", 0.5486, 0.0998, 0.7007], ["O", 0.258, 0.7317, 0.7886], ["Ta", 0.4339, 0.9098, 0.6888], ["O", 0.6953, 0.3281, 0.8356], ["O", 0.3286, 0.9934, 0.6613], ["Ba", 0.3112, 0.9774, 0.9286], ["O", 0.8234, 0.7649, 0.8568], ["O", 0.6691, 0.3693, 0.6137], ["Ta", 0.1387, 0.3536, 0.7294], ["O", 0.1631, 0.1308, 0.6574], ["O", 0.4378, 0.2222, 0.8579], ["O", 0.509, 0.9936, 0.612], ["O", 0.2754, 0.4371, 0.7031], ["Ba", 0.0215, 0.9957, 0.7681], ["Ba", 0.3951, 0.0396, 0.8227], ["Ba", 0.7931, 0.038, 0.7064], ["O", 0.5169, 0.282, 0.9081], ["O", 0.0431, 0.4107, 0.846], ["O", 0.3161, 0.1456, 0.7714], ["O", 0.9941, 0.5148, 0.6124], ["O", 0.4944, 0.4046, 0.7401], ["O", 0.0153, 0.4173, 0.7298], ["O", 0.8262, 0.7875, 0.7027], ["Ba", 0.4083, 0.6461, 0.9296], ["O", 0.6563, 0.3737, 0.9611], ["Ba", 0.8718, 0.3053, 0.8064], ["O", 0.5502, 0.3752, 0.6645], ["Ba", 0.3436, 0.5735, 0.8278], ["O", 0.6239, 0.5772, 0.9243], ["O", 0.615, 0.0447, 0.7984], ["Ba", 0.7189, 0.5781, 0.8196], ["O", 0.8897, 0.2168, 0.9634], ["Ta", 0.712, 0.6802, 0.8867], ["O", 0.123, 0.5101, 0.9063], ["O", 0.1357, 0.295, 0.6141], ["Ba", 0.701, 0.0877, 0.9286], ["Ba", 0.1085, 0.2344, 0.9391], ["O", 0.4565, 0.4863, 0.9666], ["O", 0.9749, 0.2453, 0.6647], ["Ta", 0.5152, 0.849, 0.6306], ["Ta", 0.839, 0.7873, 0.6655], ["O", 0.9087, 0.0547, 0.8077], ["O", 0.8212, 0.3751, 0.8911], ["O", 0.6528, 0.8298, 0.6126], ["O", 0.0314, 0.8339, 0.6578], ["O", 0.3913, 0.754, 0.6632], ["O", 0.9662, 0.9711, 0.959], ["O", 0.4992, 0.0011, 0.9607], ["O", 0.8799, 0.735, 0.9113], ["O", 0.3569, 0.2088, 0.959], ["Ta", 0.8145, 0.8114, 0.9422], ["Ta", 0.9945, 0.1438, 0.6363], ["O", 0.6131, 0.9746, 0.6611], ["O", 0.6653, 0.8164, 0.9618], ["O", 0.597, 0.1053, 0.8737], ["O", 0.3556, 0.6908, 0.6121], ["Ta", 0.0895, 0.731, 0.7911], ["Ba", 0.5423, 0.6211, 0.7084], ["O", 0.8497, 0.1429, 0.6142], ["O", 0.4026, 0.8268, 0.846], ["O", 0.4987, 0.4929, 0.6136]]}, "definitions": "The barrier for holes is the channel's valence edge less the insulator's, and that for electrons is the insulator's conduction edge less the channel's. By our own rule, the glass's valence edge passes over one filled level for every 20 anions, which in oxides usually puts it 0.2 to 0.7 eV under the highest, and with nitrogen can put it further. Its conduction edge passes over up to as many empty levels that are spread over fewer than ten atoms.", "run_times": ["r²SCAN and HSE06 on the channel's crystal (4 atoms): 11 s on 16 vCPUs (Intel Xeon).", "melt, quench and vibrations of the glass with PET-MAD, 6 runs (99 atoms): 1,516 to 2,154 s each on 4 vCPUs (AMD EPYC).", "r²SCAN relaxation of the glass in the DFT code, 6 runs (99 atoms): 281 to 821 s each on 16 vCPUs (AMD EPYC, Intel Xeon).", "levels of the glass in the DFT code, once with HSE06 and twice with dielectric-dependent PBE0, 6 runs (99 atoms): 267 to 786 s each on 16 vCPUs (AMD EPYC, Intel Xeon).", "melt and quench of the insulator on the channel with PET-MAD, 10 runs (276 atoms): 666 to 1,344 s each on 16 vCPUs (AMD EPYC, Intel Xeon).", "r²SCAN relaxation of the stack in the DFT code, 10 runs (366 atoms): 600 to 1,036 s each on 16 vCPUs (AMD EPYC, Intel Xeon)."]}